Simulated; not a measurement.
{"formula": "ScTi2N", "space_group": "Cmmm", "property": "orbital make-up of the electronic states", "method": {"name": "r²SCAN, with Löwdin's projections of the states", "program": "our DFT code", "known_error": "In our tests on 61 crystals, our DFT code and VASP agreed within 0.05 eV on a centre and 1 point on a share nine times in ten, but another choice of orbitals often changes a share by 10 to 60% of itself, and typically moves a centre by 0.1 eV, or by 0.3 for an early metal's d and 0.7 for a metal's p."}, "notes": ["Our DFT code projects the states on free atoms' orbitals, made orthogonal by Löwdin's method, and our own script averages over energy, so counts and shares are approximate.", "A shell's centre is the mean energy of the middle 80% of its filled states, over all its element's atoms, and its marks are the means around their 10% and 90% points. Its count includes its share of the bonds, so a formally empty shell has one too.", "What a shell has below the lowest energy that is counted, as in the 2s bands of N, O and F, is left out, so its count can be short.", "Energies are from the Fermi level, and states are counted down to −12 eV. A shell may have gaps between its marks, so its centre is a mean and needn't be a level. Weight in a distant band can pull a mark far out, and the centre too.", "Densities of states are of both spins, and are converged to about 5%, except beside narrow peaks and in dips. Those at the Fermi level are averaged over about 0.1 eV, so beside a steep edge they take in its tail.", "The rest of the states lies in shells that aren't named, such as most elements' outer s, or in no orbital, as between the atoms. Most metals' empty p shells aren't projected on, so their neighbours' counts and shares take in part of that weight.", "The d shell of Sc is wide enough to take in part of the neighbours' states, so its weight in the filled states and at the Fermi level can be too high."], "structure": {"cell": {"a": 4.588, "b": 8.675, "c": 3.039}, "sites": [["Sc", "2a", 0, 0, 0], ["Ti", "4j", 0, 0.3415, 0.5], ["N", "2b", 0.5, 0, 0]], "relaxed_in": "r²SCAN", "starting_structure": "a calculated one from the Alexandria database"}, "values": {"filled_shells": {"Sc 3d": {"electrons_per_atom": 1.8, "centre_eV": -1.16, "lower_mark_eV": -4.6, "upper_mark_eV": -0.2}, "Ti 3d": {"electrons_per_atom": 2.8, "centre_eV": -1.32, "lower_mark_eV": -4.8, "upper_mark_eV": -0.2}, "N 2p": {"electrons_per_atom": 4.2, "centre_eV": -4.74, "lower_mark_eV": -5.5, "upper_mark_eV": -3.4}}, "states_at_the_fermi_level_per_eV_per_atom": 0.88, "mean_states_per_eV_per_atom_in_ranges_from_the_fermi_level": {"−1.5 to 0 eV": 1.08, "−0.3 to 0 eV": 1.02, "0 to 0.3 eV": 0.61, "0 to 1.5 eV": 0.68}, "shares_at_the_fermi_level_percent": {"Ti 3d": 66, "Sc 3d": 23, "N 2p": 2, "the rest": 9}, "states_at_the_fermi_level_per_eV_per_atom_of_its_element": {"Sc 3d": 0.81, "Ti 3d": 1.15, "N 2p": 0.079}}, "ground_state": {"method": "r²SCAN", "program": "our DFT code", "energy_above_hull_meV_per_atom": 77, "magnetic_order": "none"}, "notes_on_the_results": {"notes": ["Within 1.5 eV of the Fermi level the density of states, per eV and atom and averaged over about 0.1 eV, is highest (1.68) at −0.55 eV. It stays above half of that from −1.08 to +0.03 eV. Within 1.5 eV of the Fermi level it is lowest (0.32) at +0.60 eV."]}, "run_times": {"this_property": ["Our DFT code, r²SCAN single point with density of states (4 atoms, 972 k-points, 5,632-point k-mesh for the density of states): 27 s on 4 vCPUs (AMD EPYC)."]}}